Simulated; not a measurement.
{"formula": "Ta", "space_group": "Im-3m", "property": "relaxed structure and ground state", "method": {"name": "BEEF-vdW", "program": "VASP 6.6.1", "in_general": "The crystal is relaxed with density functional theory in VASP, a plane-wave PAW code, using BEEF-vdW, a nonlocal van der Waals functional that was trained on molecules, solids and surfaces, with spin. DFT starts from a learned potential's guess (PET-MAD or PET-OMat) where that lies near the starting structure, and from the starting structure too where the guess goes far. A few collinear magnetic orders are tried wherever a moment survives, and the relaxation keeps the starting symmetry unless such an order lowers it. All this is at 0 K, for perfectly ordered crystals, without zero-point energy, spin–orbit coupling or a Hubbard U. VASP gives the energies, forces and stresses, and our own optimiser moves the atoms and the cell, with the stress corrected for the finite cutoff."}, "values": {"volume_Å3_per_atom": 18.35, "density_g_per_cm3": 16.38, "formation_energy_eV_per_atom": 0.0, "band_gap_eV": 0.0, "magnetic_order": "none"}, "structure": {"cell": {"a": 3.323}, "sites": [["Ta", "2a", 0, 0, 0]], "relaxed_in": "BEEF-vdW", "starting_structure": "a measured one from the Crystallography Open Database", "before_relaxation": {"space_group": "Im-3m", "cell": {"a": 3.303}, "sites": [["Ta", "2a", 0, 0, 0]]}}, "measured": ["Measured at an unlisted temperature: a = 3.303 Å (Mueller, Scripta Metallurgica, 1977; COD 1541266). The relaxed volume is 1.8% larger."], "notes_on_the_results": {"notes": ["Relaxed Ta: space group Im-3m, 1 atom in the primitive cell, 18.35 Å³ per atom, 16.38 g/cm³", "Neighbours: Ta has 14 Ta (8 at 2.88 and 6 at 3.32 Å).", "Formation energy: 0.000 eV per atom, from bcc Ta (space group Im-3m).", "Magnetism: no moments. No lower state came from starting with parallel or opposed spins.", "Band gap (BEEF-vdW): none, so it is a metal. The density of states at the Fermi level, averaged over about 0.1 eV, is 1.35 per eV per atom."]}, "run_times": {"this_calculation": ["VASP, BEEF-vdW single point, 6 runs (light settings): from 10 s (1 atom, 13×13×13 k-mesh) to 49 s (2 atoms, 1,024 k-points, spin-polarised) on 16 vCPUs (AMD EPYC), summing to 2.0 min.", "The learned potential PET-OMat, finite-difference Hessian to precondition DFT's relaxation, 2 runs (1 atom): 11 s each on 4 vCPUs (AMD EPYC).", "VASP, BEEF-vdW relaxation, 2 runs (1 atom, 3 steps): 35 s (14×14×14 k-mesh) and 54 s (19×19×19 k-mesh) on 16 vCPUs.", "VASP, BEEF-vdW single point with band energies (1 atom, 14×14×14 k-mesh, bands at 198 k-points): 23 s on 16 vCPUs (AMD EPYC).", "Together these used 64 vCPU-minutes."]}}